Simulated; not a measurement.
{"formula": "ScTiNiCu", "space_group": "F-43m", "property": "optical response and colour of a metal", "method": {"name": "r²SCAN", "program": "dft", "known_error": "In our tests on 21 metals, its reflectance near 633 nm missed the measured one by 4 percentage points in the median, but by 19 to 28 in copper, TiN and AuAl₂, and in an earlier test by 38 in VN."}, "notes": ["The spectrum is that of independent particles, without local fields or spin–orbit coupling. The free electrons' damping isn't calculated, but taken as 0.1 eV. The transitions between bands are smeared by 0.1 eV, and their lifetimes, which would smooth peaks and dips, are left out.", "A reflectance is a flat surface's at normal incidence, and the colour is that of its mirror reflection in daylight. They and ε are means over polarisations. The film is free-standing and has that mean ε, and the sunlight is AM1.5G. The sphere is far smaller than the wavelength, and a value for a range is a mean over photon energy. The dip is the lowest clear local minimum from 390 to 750 nm, and its place is only rough.", "r²SCAN puts the filled d bands of Cu too high, so any transitions from them begin too low, in a true metal by some tenths of an eV.", "The lowest plasmon is taken as the first energy at which ε₁ rises through zero with an ε₂ under 2, or under 5 if that zero is sharp. The strongest peak of energy loss can lie far higher. Over 8 eV ε₁ often grazes zero, so the plasmon can be many eV wide, and another zero could have counted. Its energy hasn't been tested against measurement."], "values": {"unscreened_plasma_energy_of_free_electrons_eV": 3.75, "lowest_plasmon_eV": 14.21, "interband_onset_eV": null, "reflectance_percent": {"450 nm": 41, "550 nm": 33, "633 nm": 49, "650 nm": 50}, "permittivity_at_633_nm": {"ε1": -2.8, "ε2": 10}, "dip_in_reflectance": {"wavelength_nm": 550, "reflectance_percent": 33}, "interband_ε2": {"0.5 eV": 79, "0.75 eV": 39, "1 eV": 22, "1.25 eV": 17, "1.5 eV": 12, "2 eV": 9.2, "3 eV": 12, "5 eV": 11}, "plasmonic_quality_−ε1/ε2_at_633_nm": 0.27, "colour_CIELAB": {"L*": 67, "a*": 13, "b*": -4, "C*": 13}, "sunlight_absorbed_by_an_opaque_piece_percent": 44, "daylight_through_a_10_nm_film_percent": 45, "absorption_of_a_small_sphere_in_water_um2_per_um3": {"400 to 700 nm": 18, "700 to 1350 nm": 8.3}, "mean_interband_ε2_from_800_to_2500_nm": 29}, "structure": {"cell": {"a": 6.213}, "sites": [["Sc", "4a", 0, 0, 0], ["Ti", "4b", 0.5, 0.5, 0.5], ["Ni", "4c", 0.25, 0.25, 0.25], ["Cu", "4d", 0.75, 0.75, 0.75]], "relaxed_in": "r²SCAN", "starting_structure": "a calculated one from the Open Quantum Materials Database"}, "ground_state": {"method": "r²SCAN", "program": "dft", "energy_above_hull_meV_per_atom": 104, "magnetic_order": "none"}, "notes_on_the_results": {"notes": ["The mean ε₁ first rises through zero at 2.11 eV, but with an ε₂ of 7.7 that is too damped to count as a plasmon. The lowest zero that is sharp, or has little loss, is the plasmon at 14.21 eV.", "Up to 8 eV, the mean ε₂ of the transitions between bands has local peaks of 16 at 3.4 eV and 12 at 5.2 eV. It is already over 1 at 0.3 eV, the lowest energy that is looked at, so no onset is given. A clear window, in which it stays under 1 just above the plasmon, is looked for only where the plasmon lies under 5 eV.", "Between 0.5 and 5 eV, a small sphere of it in water absorbs with its most prominent peak at 4.41 eV, where its cross-section for each volume is 68 μm² per μm³ and ε is −2.4 + 6.8i. The sphere's plasmon needs ε₁ near −3.5 and a small ε₂."]}, "run_times": {"this_property": ["r²SCAN single point with independent-particle optics (4 atoms, 1,024 k-points, 66 bands, k·p interpolation between the k-points): 19 s on 4 vCPUs (AMD EPYC)."]}}